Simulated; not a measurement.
{"formula": "UPt2Si2", "space_group": "P4/nmm", "property": "altermagnetism and spin splitting", "method": {"name": "r²SCAN", "program": "dft", "known_error": "Its classing of a given order agreed with a second analysis for all 137 antiferromagnets in our tests, so it is as sure as the calculated order and structure."}, "notes": ["These values belong to the calculated collinear order, which may well not be the real one, and another order would have others.", "The values leave out spin–orbit coupling.", "The remaining notes are on the crystal's structure and ground state.", "A partly filled 5f shell has several states in r²SCAN, and a calculation can end in one that is up to 0.1 eV per atom above the lowest, with another gap and another ranking of the magnetic orders. In our tests, r²SCAN's volumes for metals with moments on uranium ran from 4% too small to 7% too large.", "The moments on uranium are the spins alone, without the orbital moment, which opposes the spin and is usually as large or larger. The real moments on uranium, and their order, may be quite different, and in many such metals they vanish.", "DFT can miss strong correlation in the 5f bands of uranium, so the real states at the Fermi level may be quite different.", "r²SCAN can give a metal moments that are too large, or that the real one lacks, and can choose the wrong order."], "caution": "The crystal's structure or ground state is in some doubt; see the notes after the results.", "values": {"is_altermagnet": false, "largest_spin_moment_within_a_sphere_μB": 2.45}, "measured": ["Measured: ordered moment 1.67 μB (for U)."], "structure": {"origin_choice": 2, "cell": {"a": 4.268, "c": 9.619}, "sites": [["U", "2c", 0.25, 0.25, 0.2535], ["Pt", "2a", 0.75, 0.25, 0], ["Pt", "2c", 0.25, 0.25, 0.62], ["Si", "2b", 0.75, 0.25, 0.5], ["Si", "2c", 0.25, 0.25, 0.8686]], "relaxed_in": "r²SCAN", "starting_structure": "a measured one from the Crystallography Open Database"}, "ground_state": {"method": "r²SCAN", "program": "dft", "energy_above_hull_meV_per_atom": 0, "magnetic_order": "antiferromagnetic"}, "notes_on_the_results": {"notes": ["In the calculated order, spins are opposed in all of the U–U pairs at 4.27 Å and in half at 5.62 Å. The real crystal's pattern can be another.", "It isn't an altermagnet, since a translation takes one spin's atoms to the other's, which makes the two spins' bands the same at every k-point. None of the orders that were searched is one.", "The remaining notes are on the crystal's structure and ground state.", "In its magnetic order, a distortion strains the crystal by up to 0.3%, which is averaged out in the structure that is given."]}}